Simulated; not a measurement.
{"material": "amorphous As₅Te₅₀Se₄₅", "nominal_atomic_percent": {"As": 5.0, "Se": 45.0, "Te": 50.0}, "how_its_cells_were_made": "A learned potential (a NEP) cooled 6 melts of about 100 atoms (starting temperature 1200 K) at 0.7 K/ps, under 0.3 GPa, and another, PET-MAD, annealed them. VASP, in r²SCAN+rVV10 without spin, then relaxed each glass's atoms and volume at 0 K. The melts were cooled under a load, which was chosen to bring six trial glasses near their measured densities. So fast a quench leaves more disorder than a real glass has, and the composition may really crystallise or unmix.", "cell": "Number 4 of 5. One cell's values scatter about the glass's.", "atoms_in_the_cell": {"As": 6, "Se": 45, "Te": 50}, "structure": {"method": "A learned potential's quench, last relaxed in r²SCAN+rVV10 by our DFT code.", "cubic_cell_side_angstrom": 15.013, "positions_angstrom": {"As": [[3.79, 2.76, 2.34], [8.97, 1.36, 1.91], [1.12, 4.67, 6.6], [11.96, 0.63, 0.53], [7.73, 7.36, 9.17], [12.7, 1.81, 4.09]], "Se": [[3.7, 5.13, 12.04], [1.8, 3.47, 1.19], [11.94, 10.39, 0.85], [6.92, 9.22, 1.44], [0.01, 8.75, 2.38], [13.38, 2.07, 1.77], [13.25, 13.51, 0.69], [10.26, 4.87, 0.92], [14.85, 8.9, 10.79], [5.57, 10.26, 9.06], [1.19, 13.79, 10.36], [6.62, 13.88, 8.14], [4.6, 13.32, 11.53], [8.12, 1.63, 5.6], [1.57, 11.2, 7.13], [14.75, 14.03, 2.47], [5.37, 5.67, 4.26], [11.24, 3.71, 4.5], [12.15, 3.4, 9.69], [0.89, 6.87, 10.21], [7.24, 2.06, 3.4], [5.51, 6.46, 8.7], [1.87, 1.79, 12.1], [0.02, 2.5, 10.92], [3.18, 7.29, 1.07], [8.74, 5.17, 8.68], [6.43, 2.94, 6.52], [3.39, 0.4, 2.01], [10.8, 8.29, 0.81], [5.31, 1.8, 12.17], [3.29, 2.41, 4.68], [5.4, 12.16, 2.73], [7.41, 2.01, 0.22], [2.43, 9.11, 7.8], [2.49, 4.66, 8.58], [9.55, 0.75, 8.44], [0.26, 2.4, 6.93], [13.16, 5.65, 12.26], [10.29, 14.13, 11.44], [3.5, 0.12, 14.7], [8.1, 8.47, 7.02], [14.4, 6.19, 7.49], [8.9, 9.49, 11.89], [9.0, 11.05, 13.63], [11.04, 0.07, 4.04]], "Te": [[2.03, 12.08, 0.9], [6.44, 13.34, 0.65], [8.97, 8.69, 2.61], [11.13, 12.38, 13.09], [14.21, 0.14, 9.8], [1.8, 10.62, 3.19], [13.4, 10.83, 7.59], [6.76, 14.74, 12.1], [6.13, 13.64, 4.64], [9.68, 4.23, 12.54], [1.33, 5.86, 2.02], [13.13, 4.22, 14.33], [12.23, 13.63, 5.84], [4.61, 7.26, 11.04], [8.36, 5.43, 2.57], [3.3, 2.12, 8.56], [5.9, 11.09, 11.39], [11.75, 1.79, 7.78], [4.19, 13.46, 8.37], [10.82, 7.73, 6.08], [11.33, 5.48, 8.31], [2.39, 8.47, 13.83], [10.9, 7.67, 12.36], [13.04, 1.58, 13.24], [11.63, 8.16, 9.75], [4.74, 8.12, 4.42], [7.21, 5.38, 6.16], [8.3, 12.02, 5.26], [7.27, 5.43, 11.95], [8.94, 13.64, 1.65], [6.15, 5.9, 1.03], [7.76, 11.38, 8.01], [0.86, 0.51, 14.13], [0.85, 12.59, 12.63], [3.59, 12.28, 5.8], [14.22, 9.41, 0.11], [14.49, 12.37, 4.34], [1.94, 10.33, 11.29], [11.24, 10.55, 5.87], [1.11, 5.61, 12.41], [0.76, 1.76, 4.53], [7.26, 7.33, 13.97], [2.29, 7.81, 5.6], [5.74, 2.48, 9.71], [9.03, 1.64, 13.3], [10.63, 13.31, 8.99], [4.03, 10.56, 14.77], [13.56, 7.13, 5.23], [12.3, 11.07, 10.14], [11.97, 5.48, 2.86]]}}, "density": {"method": "The volume that VASP's r²SCAN+rVV10 gave after the learned potential's quench.", "known_error": "It was about 4% under the measured density in 32 chalcogenide glasses and films.", "g_per_cm3": 5.1}, "thermal_conductivity": {"method": "Calculated by the harmonic theory of Allen and Feldman, in r²SCAN+rVV10 without spin, by our plane-wave PAW DFT code. That relaxed the cell's atoms again at its volume, to 0.003 eV/Å, and found its force constants by perturbation theory, at 300 eV and Γ. They were interpolated to 4×4×4 wavevectors. The long-ranged forces of the Born charges are left out in this cell, and the levels there are smeared by 0.05 eV. A mode's diffusivity sums its couplings to the others by the heat flux, and we gave that sum's delta function a Gaussian's standard deviation of 0.28 meV, which is four spacings of the lower half of the modes. The modes have Bose–Einstein statistics, and the structure is frozen at every temperature. Anharmonicity, the long free paths of sound waves, any electrons' heat and a film's interfaces are left out.", "known_error": "It usually reads low, and it failed its check on changes. For about 35 chalcogenide glasses and films at room temperature, it gave a median of about 0.75 of the measured value, and 0.6 to 1.15 for eight in ten. Most bulk selenides read about 0.7, as did Ge₂Sb₂Te₅, the best-measured film, while one laboratory's films and two Te-rich glasses mostly read high. It followed the changes among bulk Ge–Ga–Se glasses, but among like tellurides it did worse than assuming none. Other temperatures are unchecked, and many such glasses soften or crystallise below 600 K.", "cautions": ["Some of these results are doubtful; see the notes after them."], "at_300_k_w_per_m_k": 0.141, "along_x_y_and_z_at_300_k_w_per_m_k": [0.156, 0.136, 0.131], "by_temperature_w_per_m_k": {"100 K": 0.133, "150 K": 0.138, "200 K": 0.14, "250 K": 0.141, "300 K": 0.141, "400 K": 0.142, "500 K": 0.142, "600 K": 0.142}, "notes_on_the_results": {"cautions": ["In this cell, some interpolated modes away from Γ are imaginary, and are left out.", "Its response to a field was very uneven, or off by over 10% by the program's estimate, so it was run again without the field."]}}, "notes_on_the_results": {"remarks": ["One melt gave no relaxation. The relaxation stalled."]}, "run_times": ["r²SCAN+rVV10 relaxation, perturbation theory with a field and Allen–Feldman sums in our DFT code (101 atoms): 2,712 s on 16 vCPUs (AMD EPYC).", "r²SCAN+rVV10 relaxation, perturbation theory and Allen–Feldman sums in our DFT code (101 atoms): 3,028 s on 16 vCPUs (AMD EPYC)."]}